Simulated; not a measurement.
{"material": "amorphous Ta₂O₅ on monolayer MoS₂", "family": "amorphous insulators on monolayer channels", "design": {"channel": "MoS2", "host": "Ta", "guest": null, "share": 0.1, "nitrogen": 0}, "what": "one periodic stack of amorphous Ta₂O₅ and monolayer MoS₂, with two interfaces", "formula": "Mo12Ta30H8O79S24", "method": "A stack is periodic, with one perfect trigonal prismatic sheet of 12 formula units between the two faces of a film of the insulator. The film was melted and quenched alone by the learned potential PET-MAD, with every mass set to 25 u, and four hydrogens on each face, which extra anions balance (two H₂O in an oxide). Restraints kept it within 21 Å, the anions apart, and each hydrogen on an anion near its face. That potential, with D3's dispersion, laid the sheet on the film and set the stack's height. Then r²SCAN+rVV10 relaxed its atoms for up to about eight steps at Γ, and r²SCAN at one other k-point lined up the sheet and the film's middle by the potentials at their atoms. The insulator's edges are medians over 6 cells of the glass alone, which PET-MAD quenched and r²SCAN relaxed. They are from PBE0 with 1/ε∞ of exact exchange, in one snapshot of PET-MAD's zero-point and 300 K vibrations. The sheet is cut from the 2H crystal, as r²SCAN+rVV10 relaxes that. Its edges are the free sheet's in HSE06, each moved as spin–orbit coupling moves r²SCAN's. The code is our DFT code, but for the crystal, the spin–orbit shifts and the glass's ε∞, which are VASP's.", "check_against_measurements": {"summary": "This method failed its check, against 20 barriers for holes by photoemission on MoS₂ and WS₂ of one or more layers. A change of insulator was 1.31 eV off (root mean square), where 0.5 was allowed and predicting no change gives 1.28. The values were 1.0 eV off, and the worst, one each of TiO₂ and ZnO, 2.5 eV. Three changes of channel on silica were 0.95 eV off, against 0.57. Six conduction edges by internal photoemission were from 0.4 eV too low to 1.4 eV too high. These figures are from before hydrogen was tethered to the anions in the melt. The channel's gap, which the barrier for electrons subtracts, is unchecked, as are the density, the permittivity and the bonds.", "properties": {}}, "caveats": ["The barriers rest on the dipoles of the film's faces, which the potential and the assumed amount of hydrogen set, and the standard errors leave that out. The potential feels no long-range field, and nothing keeps a film unpolarised. So a stack's barriers are for the film's middle, between faces whose own can differ by 2 eV. An insulator that is grown on a sheet may meet it quite differently, and its screening of the sheet's gap isn't included.", "A stack has a gap if r²SCAN gives it over 0.3 eV at its one k-point. The others are averaged in, and the mean is unsound if they are the majority.", "By our own rule, a cell is partly crystallised if its cations' strongest Bragg peak is over half a perfect crystal's. Glassy ones have 0.15 to 0.4 of it, and some lie between.", "The hybrid's gaps of these glasses can miss those of real films by about 2 eV either way. Silica's is 9.9 eV against a measured 8.9 (Afanas'ev and Stesmans, 2000).", "The quick quench leaves defects in some films, such as molecules of water, or silicon with under four anions."], "this_stack": {"electron_barrier_ev": 1.369, "hole_barrier_ev": 2.222, "r2scan_gap_at_one_k_point_ev": 2.135}, "mean_of_all_stacks": {"electron_barrier_ev": 1.16, "hole_barrier_ev": 2.431, "percent_with_a_gap": 100.0}, "partly_crystallised": false, "strongest_bragg_peak_of_the_cations": 0.269, "closest_pair_across_without_hydrogen": {"atoms": "S–O", "angstrom": 3.04}, "hydrogens_on_no_anion": 0, "oxygens_with_two_or_more_hydrogens": 2, "quench_ps": 14.4, "structure_from_learned_potential": {"lattice_angstrom": [[11.0, 0.0, 0.0], [-5.5, 9.526, 0.0], [0.0, 0.0, 26.821]], "sites_fractional": [["Mo", 0.1725, 0.6621, 0.0566], ["S", 0.8394, 0.3291, 0.999], ["S", 0.8389, 0.3298, 0.1149], ["Mo", 0.3399, 0.9968, 0.0567], ["S", 0.0057, 0.6625, 0.9989], ["S", 0.0058, 0.6625, 0.1144], ["Mo", 0.1716, 0.1613, 0.0572], ["S", 0.839, 0.8295, 0.999], ["S", 0.8391, 0.8293, 0.1151], ["Mo", 0.3397, 0.496, 0.0575], ["S", 0.0054, 0.1619, 0.9993], ["S", 0.005, 0.162, 0.1152], ["Mo", 0.5067, 0.8299, 0.0565], ["S", 0.1733, 0.4943, 0.9995], ["S", 0.1722, 0.496, 0.1149], ["Mo", 0.5075, 0.3298, 0.0571], ["S", 0.1723, 0.9957, 0.9991], ["S", 0.1727, 0.9952, 0.1152], ["Mo", 0.673, 0.6626, 0.057], ["S", 0.3392, 0.3285, 1.0], ["S", 0.3397, 0.329, 0.115], ["Mo", 0.8386, 0.9955, 0.057], ["S", 0.5062, 0.6621, 0.9991], ["S", 0.5067, 0.6639, 0.1149], ["Mo", 0.6727, 0.163, 0.057], ["S", 0.3395, 0.8297, 0.9986], ["S", 0.3397, 0.8298, 0.1139], ["Mo", 0.8388, 0.4956, 0.0567], ["S", 0.507, 0.1638, 0.9989], ["S", 0.5066, 0.1633, 0.115], ["Mo", 0.0056, 0.8291, 0.057], ["S", 0.6727, 0.4963, 0.9991], ["S", 0.6734, 0.4967, 0.1149], ["Mo", 0.0053, 0.3285, 0.0572], ["S", 0.6734, 0.997, 0.9989], ["S", 0.6722, 0.9963, 0.1149], ["O", 0.3592, 0.6989, 0.7169], ["O", 0.3199, 0.9213, 0.4246], ["O", 0.3059, 0.6602, 0.4361], ["Ta", 0.4055, 0.8488, 0.4691], ["O", 0.479, 0.7795, 0.5234], ["O", 0.4423, 0.0044, 0.5162], ["O", 0.4894, 0.5714, 0.7776], ["Ta", 0.5679, 0.0851, 0.7625], ["O", 0.2089, 0.7523, 0.5065], ["O", 0.5759, 0.6155, 0.5559], ["Ta", 0.4707, 0.368, 0.7565], ["O", 0.3075, 0.5118, 0.6427], ["O", 0.3292, 0.4273, 0.8879], ["Ta", 0.1879, 0.221, 0.844], ["Ta", 0.1107, 0.1034, 0.7223], ["O", 0.0501, 0.5642, 0.2974], ["O", 0.3064, 0.6558, 0.8255], ["O", 0.8999, 0.9784, 0.3877], ["O", 0.1614, 0.1288, 0.8991], ["Ta", 0.0274, 0.7256, 0.3002], ["O", 0.9885, 0.7739, 0.6309], ["Ta", 0.672, 0.5164, 0.3609], ["Ta", 0.7075, 0.8579, 0.4021], ["O", 0.1155, 0.456, 0.4726], ["Ta", 0.2972, 0.4742, 0.4418], ["O", 0.9335, 0.0566, 0.4898], ["O", 0.2386, 0.855, 0.3067], ["O", 0.3244, 0.1499, 0.2881], ["O", 0.4953, 0.039, 0.3455], ["O", 0.8406, 0.6989, 0.5264], ["O", 0.2582, 0.1194, 0.3905], ["O", 0.8992, 0.4664, 0.5969], ["Ta", 0.6822, 0.1899, 0.3294], ["O", 0.6442, 0.6935, 0.3664], ["O", 0.513, 0.455, 0.6923], ["O", 0.2808, 0.4049, 0.3785], ["O", 0.6303, 0.2165, 0.5796], ["O", 0.6059, 0.1807, 0.2685], ["O", 0.4089, 0.9442, 0.2248], ["O", 0.8333, 0.151, 0.6179], ["O", 0.1529, 0.9677, 0.6986], ["Ta", 0.7829, 0.3657, 0.5443], ["Ta", 0.3937, 0.0207, 0.2858], ["Ta", 0.9318, 0.8953, 0.519], ["Ta", 0.5985, 0.8079, 0.5778], ["O", 0.067, 0.6995, 0.408], ["O", 0.067, 0.3383, 0.6671], ["O", 0.0977, 0.0783, 0.7933], ["O", 0.0926, 0.5541, 0.8938], ["Ta", 0.1157, 0.5028, 0.8298], ["O", 0.3781, 0.3652, 0.5952], ["O", 0.9721, 0.2465, 0.4176], ["O", 0.7304, 0.0351, 0.3533], ["Ta", 0.1738, 0.9634, 0.6247], ["O", 0.5771, 0.9074, 0.7823], ["O", 0.1045, 0.1944, 0.3215], ["Ta", 0.6613, 0.5829, 0.4938], ["Ta", 0.087, 0.6138, 0.4657], ["Ta", 0.9007, 0.5918, 0.6493], ["O", 0.479, 0.5362, 0.4631], ["O", 0.0831, 0.322, 0.8427], ["O", 0.8235, 0.6116, 0.3194], ["O", 0.9322, 0.088, 0.7134], ["O", 0.86, 0.594, 0.7183], ["O", 0.714, 0.5447, 0.4286], ["Ta", 0.4612, 0.0366, 0.5839], ["Ta", 0.1941, 0.3176, 0.6159], ["Ta", 0.2922, 0.2476, 0.3415], ["O", 0.05, 0.9057, 0.4625], ["O", 0.3743, 0.2923, 0.8193], ["O", 0.361, 0.1207, 0.6151], ["Ta", 0.536, 0.5249, 0.6267], ["O", 0.9145, 0.5169, 0.4956], ["O", 0.207, 0.2971, 0.4737], ["O", 0.0127, 0.7671, 0.2383], ["O", 0.8491, 0.2578, 0.5121], ["O", 0.4865, 0.4, 0.336], ["O", 0.4949, 0.2091, 0.7411], ["O", 0.0824, 0.9715, 0.5635], ["Ta", 0.0128, 0.2478, 0.4915], ["O", 0.0935, 0.2999, 0.5597], ["O", 0.204, 0.6835, 0.209], ["O", 0.6511, 0.0791, 0.702], ["O", 0.8429, 0.3594, 0.7014], ["O", 0.7404, 0.7907, 0.4628], ["O", 0.956, 0.5162, 0.8079], ["Ta", 0.1878, 0.5339, 0.6913], ["O", 0.3885, 0.976, 0.7959], ["O", 0.7115, 0.534, 0.6253], ["O", 0.1349, 0.4749, 0.7575], ["O", 0.6492, 0.4178, 0.5189], ["Ta", 0.8492, 0.1881, 0.6806], ["O", 0.5695, 0.8957, 0.4312], ["O", 0.2683, 0.2797, 0.7286], ["Ta", 0.1466, 0.9088, 0.4059], ["O", 0.2706, 0.8717, 0.607], ["O", 0.041, 0.871, 0.3478], ["O", 0.5502, 0.9371, 0.6067], ["O", 0.1341, 0.1384, 0.6431], ["O", 0.5764, 0.711, 0.6404], ["O", 0.6579, 0.4518, 0.7847], ["O", 0.722, 0.2387, 0.7912], ["O", 0.7863, 0.899, 0.5626], ["O", 0.0879, 0.6108, 0.6676], ["Ta", 0.8104, 0.4368, 0.7618], ["O", 0.886, 0.2705, 0.3191], ["Ta", 0.4476, 0.7143, 0.7767], ["O", 0.6904, 0.3451, 0.3615], ["Ta", 0.9389, 0.1564, 0.3579], ["H", 0.1756, 0.6217, 0.2378], ["H", 0.1302, 0.7085, 0.2077], ["H", 0.3371, 0.8444, 0.2181], ["H", 0.9929, 0.4658, 0.3061], ["H", 0.3207, 0.0066, 0.7979], ["H", 0.424, 0.4557, 0.8777], ["H", 0.0668, 0.5912, 0.9217], ["H", 0.3254, 0.409, 0.9236]]}, "structure_after_r2scan": {"lattice_angstrom": [[11.0, 0.0, 0.0], [-5.5, 9.526, 0.0], [0.0, 0.0, 26.821]], "sites_fractional": [["Mo", 0.1808, 0.6374, 0.0594], ["S", 0.8469, 0.3035, 0.0014], ["S", 0.8465, 0.3039, 0.1179], ["Mo", 0.3465, 0.9708, 0.0593], ["S", 0.0135, 0.6376, 0.0016], ["S", 0.0134, 0.6373, 0.1173], ["Mo", 0.1795, 0.1367, 0.0596], ["S", 0.8467, 0.8043, 0.0014], ["S", 0.847, 0.804, 0.118], ["Mo", 0.3469, 0.4705, 0.0598], ["S", 0.0128, 0.137, 0.0016], ["S", 0.0133, 0.137, 0.1181], ["Mo", 0.5135, 0.8042, 0.0593], ["S", 0.1802, 0.4697, 0.0016], ["S", 0.1803, 0.4709, 0.1179], ["Mo", 0.5138, 0.304, 0.0596], ["S", 0.1798, 0.9709, 0.0012], ["S", 0.1802, 0.9705, 0.118], ["Mo", 0.6805, 0.6373, 0.0597], ["S", 0.3466, 0.3033, 0.0016], ["S", 0.3467, 0.3034, 0.1179], ["Mo", 0.8465, 0.9706, 0.0598], ["S", 0.5137, 0.6369, 0.0014], ["S", 0.5136, 0.6377, 0.1178], ["Mo", 0.6799, 0.1372, 0.0596], ["S", 0.3469, 0.8042, 0.001], ["S", 0.3473, 0.8046, 0.1172], ["Mo", 0.8464, 0.47, 0.0595], ["S", 0.5136, 0.1375, 0.0013], ["S", 0.5131, 0.137, 0.1179], ["Mo", 0.0137, 0.8048, 0.0596], ["S", 0.6801, 0.4706, 0.0013], ["S", 0.6802, 0.4704, 0.1179], ["Mo", 0.0133, 0.3036, 0.0598], ["S", 0.6804, 0.971, 0.0014], ["S", 0.6795, 0.9705, 0.1179], ["O", 0.361, 0.7105, 0.7154], ["O", 0.3166, 0.9309, 0.4248], ["O", 0.3021, 0.6708, 0.4346], ["Ta", 0.4037, 0.8606, 0.4676], ["O", 0.4781, 0.7879, 0.5216], ["O", 0.4467, 0.0174, 0.5148], ["O", 0.4899, 0.5844, 0.7753], ["Ta", 0.568, 0.088, 0.7581], ["O", 0.2098, 0.7636, 0.506], ["O", 0.5765, 0.6244, 0.5542], ["Ta", 0.4712, 0.3766, 0.7554], ["O", 0.3099, 0.5193, 0.6423], ["O", 0.3246, 0.4302, 0.8894], ["Ta", 0.1879, 0.2265, 0.8432], ["Ta", 0.1092, 0.1131, 0.7209], ["O", 0.0514, 0.5743, 0.3007], ["O", 0.3045, 0.663, 0.8241], ["O", 0.8982, 0.9979, 0.3884], ["O", 0.1612, 0.131, 0.8972], ["Ta", 0.02, 0.7315, 0.3032], ["O", 0.9887, 0.7815, 0.6308], ["Ta", 0.6679, 0.527, 0.3594], ["Ta", 0.707, 0.8691, 0.401], ["O", 0.121, 0.4693, 0.4758], ["Ta", 0.2964, 0.4852, 0.4407], ["O", 0.9346, 0.0669, 0.4879], ["O", 0.2252, 0.8779, 0.3238], ["O", 0.3168, 0.1595, 0.2868], ["O", 0.4908, 0.0528, 0.349], ["O", 0.8417, 0.7083, 0.5243], ["O", 0.2469, 0.1258, 0.3875], ["O", 0.8978, 0.4736, 0.5963], ["Ta", 0.6762, 0.2002, 0.3292], ["O", 0.6476, 0.7064, 0.3643], ["O", 0.5133, 0.463, 0.6911], ["O", 0.2752, 0.4165, 0.3769], ["O", 0.6298, 0.2281, 0.579], ["O", 0.5892, 0.1837, 0.2695], ["O", 0.3845, 0.9246, 0.2364], ["O", 0.8358, 0.1629, 0.6152], ["O", 0.1542, 0.9785, 0.6977], ["Ta", 0.7834, 0.3761, 0.5429], ["Ta", 0.3838, 0.0286, 0.2907], ["Ta", 0.9345, 0.9046, 0.5159], ["Ta", 0.5994, 0.8176, 0.5754], ["O", 0.0657, 0.7045, 0.4058], ["O", 0.0672, 0.3498, 0.665], ["O", 0.0975, 0.0864, 0.7915], ["O", 0.0924, 0.5542, 0.8939], ["Ta", 0.1152, 0.5084, 0.8291], ["O", 0.3779, 0.3737, 0.5935], ["O", 0.9702, 0.2649, 0.4168], ["O", 0.727, 0.0487, 0.352], ["Ta", 0.1733, 0.9715, 0.6236], ["O", 0.5834, 0.9202, 0.7811], ["O", 0.0981, 0.2077, 0.3194], ["Ta", 0.6615, 0.5927, 0.492], ["Ta", 0.0899, 0.6251, 0.4648], ["Ta", 0.899, 0.5989, 0.6492], ["O", 0.4788, 0.5456, 0.4609], ["O", 0.0831, 0.3277, 0.8407], ["O", 0.8136, 0.6102, 0.3143], ["O", 0.9314, 0.1019, 0.7121], ["O", 0.8576, 0.6029, 0.7181], ["O", 0.7162, 0.5579, 0.4266], ["Ta", 0.4625, 0.0469, 0.5826], ["Ta", 0.194, 0.3251, 0.6144], ["Ta", 0.2844, 0.258, 0.3398], ["O", 0.0506, 0.9125, 0.4595], ["O", 0.3746, 0.3037, 0.8181], ["O", 0.3597, 0.1297, 0.6137], ["Ta", 0.5343, 0.5349, 0.6256], ["O", 0.9173, 0.5266, 0.4952], ["O", 0.2052, 0.3053, 0.4707], ["O", 0.0291, 0.7841, 0.2415], ["O", 0.8471, 0.2654, 0.5112], ["O", 0.4815, 0.4082, 0.337], ["O", 0.4952, 0.2199, 0.7403], ["O", 0.0822, 0.9782, 0.5618], ["Ta", 0.0124, 0.2582, 0.4898], ["O", 0.0941, 0.3055, 0.5579], ["O", 0.1995, 0.6697, 0.2146], ["O", 0.6498, 0.0901, 0.6976], ["O", 0.8411, 0.3712, 0.6986], ["O", 0.7409, 0.8005, 0.461], ["O", 0.9532, 0.5194, 0.8075], ["Ta", 0.1903, 0.5455, 0.6902], ["O", 0.3747, 0.9611, 0.7789], ["O", 0.7109, 0.5447, 0.6243], ["O", 0.1344, 0.4839, 0.7558], ["O", 0.6496, 0.4274, 0.5163], ["Ta", 0.8521, 0.2022, 0.6777], ["O", 0.5678, 0.9048, 0.4297], ["O", 0.2669, 0.2895, 0.7272], ["Ta", 0.1414, 0.9134, 0.4005], ["O", 0.2718, 0.8812, 0.6055], ["O", 0.005, 0.8628, 0.3505], ["O", 0.5537, 0.9493, 0.6047], ["O", 0.1311, 0.1455, 0.6415], ["O", 0.5759, 0.7215, 0.6384], ["O", 0.6576, 0.4605, 0.7848], ["O", 0.7194, 0.2442, 0.7878], ["O", 0.787, 0.9071, 0.5601], ["O", 0.0883, 0.6204, 0.6666], ["Ta", 0.8083, 0.4438, 0.7611], ["O", 0.8803, 0.2846, 0.3178], ["Ta", 0.4481, 0.7262, 0.7757], ["O", 0.686, 0.3543, 0.3621], ["Ta", 0.9352, 0.1723, 0.3571], ["H", 0.1625, 0.6141, 0.245], ["H", 0.1285, 0.6961, 0.2082], ["H", 0.3184, 0.8227, 0.2277], ["H", 0.9956, 0.4758, 0.31], ["H", 0.3032, 0.9872, 0.7781], ["H", 0.4216, 0.4553, 0.8844], ["H", 0.0668, 0.5958, 0.9207], ["H", 0.3072, 0.4184, 0.9251]]}, "definitions": "The barrier for holes is the channel's valence edge less the insulator's, and that for electrons is the insulator's conduction edge less the channel's. By our own rule, the glass's valence edge passes over one filled level for every 20 anions, which in oxides usually puts it 0.2 to 0.7 eV under the highest, and with nitrogen can put it further. Its conduction edge passes over up to as many empty levels that are spread over fewer than ten atoms.", "run_times": ["r²SCAN and HSE06 on the channel in our DFT code, 2 runs (3 to 12 atoms): 8 to 30 s each on 16 vCPUs (AMD EPYC, Intel Xeon).", "melt, quench and vibrations of the glass with PET-MAD, 6 runs (98 atoms): 900 to 1,981 s each on 4 vCPUs (AMD EPYC, Intel Xeon).", "r²SCAN relaxation of the glass in our DFT code, 6 runs (98 atoms): 135 to 507 s each on 16 vCPUs (AMD EPYC, Intel Xeon).", "levels of the glass in our DFT code, once with HSE06 and twice with dielectric-dependent PBE0, 6 runs (98 atoms): 205 to 414 s each on 16 vCPUs (AMD EPYC).", "melt and quench of the film with PET-MAD, 16 runs (117 atoms): 723 to 2,313 s each on 4 vCPUs (AMD EPYC, Intel Xeon).", "relaxation of the sheet on the film with PET-MAD and D3, 16 runs (153 atoms): 274 to 653 s each on 4 vCPUs (AMD EPYC, Intel Xeon).", "r²SCAN+rVV10 relaxation of the stack in our DFT code, 16 runs (153 atoms): 65 to 194 s each on 16 vCPUs (AMD EPYC, Intel Xeon)."]}